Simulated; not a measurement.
{"formula": "Cd3BeSe4", "space_group": "P-43m", "property": "point defect", "of": {"defect": "interstitial H"}, "method": {"name": "HSE06 supercell at one k-point, with the atoms held where r²SCAN+rVV10 left them after a search in PBEsol, and corrected for its size", "program": "VASP 6.6.1, with our DFT code for the band gap and the permittivities, and pydefect 0.10.1 for the correction", "known_error": "Hydrogen's levels were 0.09 eV from measured ones on average in eight semiconductors."}, "notes": ["Charges from +1 to −1 were calculated, in a supercell of 48 atoms whose images lie 10.1 Å apart. There, at one mean-value k-point, away from Γ, VASP relaxed ten defect structures with PBEsol, and then, with r²SCAN+rVV10, the best at each charge that the defect held. A relaxation stops, often at its first step in the second functional, once it is predicted to gain under 4 meV more in the first or 8 meV in the second, and that gain is counted. One that runs out of steps may have up to 50 meV left. The size correction (after Kumagai and Oba) uses a static permittivity of 9.6.", "Only its likeliest places were calculated, so a lower one may have been missed. Only the nearest neighbours are listed, so longer bonds may be left out.", "The remaining notes are on the crystal's structure and ground state.", "The gap in r²SCAN+rVV10 is typically 20 to 30% too narrow, by our tests."], "structure": {"cell": {"a": 5.855}, "sites": [["Cd", "3c", 0, 0.5, 0.5], ["Be", "1a", 0, 0, 0], ["Se", "4e", 0.2238, 0.2238, 0.2238]], "relaxed_in": "r²SCAN+rVV10", "starting_structure": "a calculated one from the Alexandria database"}, "values": {"host_band_gap_eV": 2.12, "stable_charges": [1, -1], "transition_levels": [{"charges": "+1/-1", "above_valence_band_eV": 1.65, "below_conduction_band_eV": 0.47}]}, "ground_state": {"method": "r²SCAN+rVV10", "program": "our DFT code", "energy_above_hull_meV_per_atom": 37, "magnetic_order": "none"}, "notes_on_the_results": {"notes": ["VASP then ran HSE06 on four of the defect's structures and on the perfect cell, with the atoms held. Those are the states that were stable in r²SCAN or might become so, and the hybrid hasn't tested any other charge. The valence-band top is the perfect cell's highest level, moved by r²SCAN's step from its k-point to the true top, and the gap of 2.1 eV is HSE06's by our DFT code.", "As the Fermi level rises through the gap, the defect's charge goes from +1 to −1. (+1/−1) lies 1.65 eV above the valence-band top and 0.47 eV below the conduction-band bottom. It takes more than one electron at once (negative U), and there the charge 0 lies 0.45 eV higher by a hydrogen-like estimate.", "Counting from the valence-band top, the study from r²SCAN+rVV10's energies, in the same gap, has (+1/−1) at 1.48 eV.", "At a charge of +1, it has 1 Se at 1.48 Å, and one Se atom has moved 0.8 Å away from it. At a charge of −1, it has 1 Be at 1.42 Å, and one Be atom has moved 1.2 Å towards it."]}, "run_times": {"this_property": ["Our DFT code, r²SCAN single point, 2 runs (8 atoms): 6 s (54 k-points) and 11 s (256 k-points) on 4 vCPUs (AMD EPYC).", "Our DFT code, r²SCAN single point with band energies, 2 runs (8 atoms, 54 k-points): 7 s (bands at 6 k-points) and 8 s (bands at 19 k-points) on 4 vCPUs (AMD EPYC).", "Our DFT code, HSE06 single point with band energies (8 atoms, 54 k-points, bands at 1 k-point): 24 s on 16 vCPUs (AMD EPYC).", "Our DFT code, r²SCAN single point with band energies (8 atoms, 5×5×5 k-mesh, bands at 4 k-points): 7 s on 4 vCPUs (AMD EPYC).", "Our DFT code, r²SCAN DFPT Γ-point phonons, permittivity and Born charges with their ground state (8 atoms, 5×5×5 k-mesh, further k-points of its own for the field's response): 39 s on 16 vCPUs (AMD EPYC).", "pydefect, finite-size charge corrections, 16 runs: 2 to 3 s each on 4 vCPUs (AMD EPYC), summing to 36 s.", "Its runs, timed or not, include those on the perfect crystal, and the semilocal search for the defect's structures."]}}